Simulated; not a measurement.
{"formula": "Ca10VO4(PO4)5F2", "space_group": "Pm", "property": "relaxed structure and formation energy", "method": {"name": "r²SCAN", "program": "dft", "known_error": "On oxides and halides in our tests, it missed measured formation enthalpies by 0.07 eV per atom and volumes by 1% on average. Its competing phases and elements may have used any of our builds. Put on one zero, their energies agreed within 0.13 meV per atom in nine of ten, but about one magnetic run in fifty ended in another state."}, "notes": ["A learned potential took the relaxation's first steps, and DFT finished it. No distortion of lower symmetry was looked for, except any that an order of spins or orbitals brings, so the crystal may be unstable against one.", "The hull is built from a list of measured and predicted phases of these elements, in the same method. Most of those were relaxed by a learned potential and then loosely by DFT, which in a few left the potential's cell as it was.", "In our tests the cohesive energies of 22 transition metals missed by 0.4 eV per atom on average, and a compound carries its elements' errors in proportion.", "A label such as Ca1 counts that element's sites, in the structure's order.", "Our list of phases has no other structure of this formula, so none was compared.", "The relaxed crystal is itself among the listed phases, one from the Materials Project.", "In our tests on thirteen oxides of pentavalent V, the gap in r²SCAN was from 13% narrower than the measured one to 30% wider, and more often wider."], "values": {"formation_energy_eV_per_atom": -3.246, "energy_above_hull_meV_per_atom": 2, "cohesive_energy_eV_per_atom": 5.92, "band_gap_eV": 4.29, "gap_is_direct": false, "least_direct_gap_eV": 4.31, "density_g_per_cm3": 3.22, "volume_Å3_per_atom": 12.62, "magnetic_order": "none", "dimensions_of_bonding": 3, "is_polar": true, "nearest_neighbours_Å": {"P–O": 1.53, "V–O": 1.69, "Ca–F": 2.29, "Ca–O": 2.29}, "neighbours": {"Ca1, Ca2, Ca3, Ca4 and Ca5": "1 F at 2.29 to 2.33 Å and 6 O at 2.34 to 2.77 Å [distorted CaFO₆ pentagonal bipyramid; more O from 3.29 Å]", "Ca6": "1 F at 2.29 Å and 6 O (5 at 2.29 to 2.45 and 1 at 2.86 Å) [distorted CaFO₆ pentagonal bipyramid; 2 more O at 3.42 Å]", "Ca7": "9 O (6 at 2.38 to 2.46 and 3 at 2.78 to 2.85 Å)", "Ca8": "9 O at 2.36 to 2.87 Å", "V": "4 O (2 at 1.69 and 2 at 1.71 Å) [VO₄ tetrahedron, angles 104 to 114°]", "P1, P2, P3, P4 and P5": "4 O at 1.53 to 1.55 Å", "O1, O2, O4, O7, O11 and O12": "1 P at 1.54 to 1.55 Å and 3 Ca at 2.35 to 2.60 Å", "O3": "1 V at 1.71 Å and 3 Ca (1 at 2.35 and 2 at 2.43 Å)", "O5, O8, O9, O10, O13, O14, O15 and O16": "1 P at 1.53 to 1.54 Å and 3 Ca (2 at 2.34 to 2.48 and 1 at 2.76 to 2.87 Å)", "O6 and O17": "1 V at 1.69 to 1.71 Å and 3 Ca (2 at 2.29 to 2.46 and 1 at 2.67 to 2.85 Å)", "O18": "1 P at 1.54 Å and 3 Ca (1 at 2.36, 1 at 2.48 and 1 at 2.72 Å)", "F1 and F2": "3 Ca at 2.29 to 2.33 Å"}, "shortest_distances_of_other_pairs_Å": {"Ca–P": 3.02, "Ca–V": 3.1, "Ca–Ca": 3.41}, "lowest_mixture_of_other_formulas": [{"formula": "Ca5(PO4)3F", "space_group": "P6_3/m", "share_of_atoms": 0.833, "formation_energy_eV_per_atom": -3.257, "structure_is_from": "the Materials Project"}, {"formula": "Ca5V3O12F", "space_group": "P-1", "share_of_atoms": 0.167, "formation_energy_eV_per_atom": -3.207, "structure_is_from": "the Materials Project"}], "energy_above_that_mixture_meV_per_atom": 2}, "structure": {"cell": {"a": 9.405, "b": 6.882, "c": 9.417, "beta": 119.63}, "sites": [["Ca", "1a", 0, 0, 0], ["Ca", "1a", 0.2407, 0, 0.5007], ["Ca", "1a", 0.4841, 0, 0.2568], ["Ca", "1b", 0.242, 0.5, 0.0059], ["Ca", "1b", 0.485, 0.5, 0.4987], ["Ca", "1b", 1.002, 0.5, 0.2528], ["Ca", "2c", 0.5713, 0.2522, 0.9161], ["Ca", "2c", 0.9087, 0.2496, 0.5907], ["V", "1a", 0.8439, 0, 0.2226], ["P", "1a", 0.2688, 0, 0.8864], ["P", "1a", 0.6107, 0, 0.6529], ["P", "1b", 0.2123, 0.5, 0.6206], ["P", "1b", 0.6411, 0.5, 0.2822], ["P", "1b", 0.8684, 0.5, 0.8489], ["O", "1a", 0.0824, 0, 0.7736], ["O", "1a", 0.3596, 0, 0.7871], ["O", "1a", 0.6346, 0, 0.1188], ["O", "1a", 0.7068, 0, 0.8419], ["O", "1a", 0.7267, 0, 0.582], ["O", "1a", 0.929, 0, 0.4301], ["O", "1b", 0.1179, 0.5, 0.7163], ["O", "1b", 0.3977, 0.5, 0.7386], ["O", "1b", 0.5701, 0.5, 0.0957], ["O", "1b", 0.7507, 0.5, 0.9174], ["O", "1b", 0.7723, 0.5, 0.6597], ["O", "1b", 0.8306, 0.5, 0.3735], ["O", "2c", 0.1599, 0.3204, 0.5087], ["O", "2c", 0.3223, 0.1804, 0.9976], ["O", "2c", 0.4986, 0.1801, 0.5962], ["O", "2c", 0.5842, 0.3194, 0.3376], ["O", "2c", 0.9058, 0.1939, 0.1572], ["O", "2c", 0.9807, 0.3203, 0.9037], ["F", "1a", 0.2384, 0, 0.2539], ["F", "1b", 0.2446, 0.5, 0.2509]], "relaxed_in": "r²SCAN", "before_relaxation": {"source": "a calculated one from the Materials Project", "space_group": "Pm", "cell": {"a": 9.505, "b": 6.979, "c": 9.517, "beta": 119.71}, "sites": [["Ca", "1a", 0, 0, 0], ["Ca", "1a", 0.237, 0, 0.4995], ["Ca", "1a", 0.4837, 0, 0.2593], ["Ca", "1b", 0.2443, 0.5, 0.0091], ["Ca", "1b", 0.4832, 0.5, 0.5006], ["Ca", "1b", 0.9994, 0.5, 0.2511], ["Ca", "2c", 0.5698, 0.2519, 0.9157], ["Ca", "2c", 0.908, 0.2502, 0.5919], ["V", "1a", 0.843, 0, 0.223], ["P", "1a", 0.2677, 0, 0.8874], ["P", "1a", 0.6083, 0, 0.6515], ["P", "1b", 0.2106, 0.5, 0.6202], ["P", "1b", 0.6385, 0.5, 0.2825], ["P", "1b", 0.8694, 0.5, 0.8516], ["O", "1a", 0.0807, 0, 0.7767], ["O", "1a", 0.356, 0, 0.7857], ["O", "1a", 0.6318, 0, 0.1185], ["O", "1a", 0.7063, 0, 0.8405], ["O", "1a", 0.7223, 0, 0.5784], ["O", "1a", 0.9311, 0, 0.4329], ["O", "1b", 0.1198, 0.5, 0.7189], ["O", "1b", 0.3974, 0.5, 0.7353], ["O", "1b", 0.5659, 0.5, 0.0955], ["O", "1b", 0.7532, 0.5, 0.9224], ["O", "1b", 0.7708, 0.5, 0.6623], ["O", "1b", 0.828, 0.5, 0.3727], ["O", "2c", 0.1565, 0.3212, 0.5083], ["O", "2c", 0.3225, 0.1797, 0.9984], ["O", "2c", 0.496, 0.1792, 0.5956], ["O", "2c", 0.5822, 0.3204, 0.3383], ["O", "2c", 0.9048, 0.1942, 0.1558], ["O", "2c", 0.9814, 0.3213, 0.9055], ["F", "1a", 0.2372, 0, 0.254], ["F", "1b", 0.2436, 0.5, 0.2526]]}}, "notes_on_the_results": {"notes": ["Through its 6 to 9 O and 0 to 1 F, each Ca shares faces with 0 to 2 Ca, edges with 4 to 6 Ca, 0 to 1 V and 0 to 3 P, and corners with 0 to 6 Ca, 0 to 2 V and 2 to 4 P. Through its 4 O, V shares edges with 3 Ca, and corners with 6 Ca. Through its 4 O, each P shares edges with 3 Ca, and corners with 6 Ca.", "The formation energy is relative to fcc Ca, bcc V, black P (measured enthalpies usually start from red P or else from white P, which lies higher), O₂ molecules and F₂ molecules.", "No moments survive from a start with parallel spins.", "The band gap is indirect, from a point near k = (0.25, 0, 0.08) to a point near k = (0, 0.3, 0). The least direct gap lies at a point near k = (0.25, 0, 0). Here k is in the reciprocal axes of the conventional cell."]}, "run_times": {"relaxation_and_ground_state": ["The learned potential PET-OMat, first guess at the structure, which DFT may not use (42 atoms): 17 s on 4 vCPUs (AMD EPYC).", "r²SCAN single point, 2 runs (42 atoms): 25 s (24 k-points, spin-polarised) and 33 s (80 k-points) on 16 vCPUs (AMD EPYC).", "r²SCAN relaxation (42 atoms, 24 k-points, 6 steps): 26 s on 16 vCPUs (AMD EPYC).", "r²SCAN single point with band energies, 2 runs (42 atoms, 24 k-points): 38 s (bands at 39 k-points) and 57 s (bands at 77 k-points) on 16 vCPUs (AMD EPYC).", "Together these used 49 vCPU-minutes."]}}